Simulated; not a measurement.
{"formula": "Rb2PbP2O7", "space_group": "C2/c", "property": "refractive index and optical absorption", "method": {"name": "r²SCAN with spin–orbit coupling, by independent particles, with the shift that would give HSE06's gap without the coupling, and without excitons, local fields or phonons", "program": "dft", "known_error": "In our tests it missed 15 measured gaps of compounds of Tl, Pb or Bi by 0.4 eV on average, mostly too low, and eight refractive indices were 4% too high."}, "notes": ["Each transition is smeared by 0.1 eV, which limits how well an onset is placed.", "The remaining notes are on the crystal's structure and ground state.", "The gap in r²SCAN is typically 20 to 30% too narrow, by our tests.", "With spin–orbit coupling a gap in r²SCAN is usually too narrow, so it needn't be nearer the real one than the gap without."], "caution": "The crystal's structure or ground state is in some doubt; see the notes after the results.", "structure": {"cell": {"a": 10.297, "b": 5.925, "c": 13.538, "beta": 107.43}, "sites": [["Rb", "8f", 0.1491, 0.2154, 0.6653], ["Pb", "4c", 0.25, 0.25, 0], ["P", "8f", 0.0239, 0.2762, 0.3633], ["O", "4e", 0, 0.1554, 0.25], ["O", "8f", 0.0987, 0.5029, 0.8615], ["O", "8f", 0.1054, 0.1013, 0.438], ["O", "8f", 0.1199, 0.3108, 0.1293]], "relaxed_in": "r²SCAN", "starting_structure": "a calculated one from the Open Quantum Materials Database"}, "values": {"refractive_index_at_long_wavelengths": 1.7, "electronic_permittivity": 2.9, "refractive_index_at_589_nm": 1.73, "refractive_index_at_589_nm_by_polarisation": {"nearly perpendicular to the ab plane": 1.71, "at 3° from a": 1.73, "along b": 1.73}, "birefringence_at_long_wavelengths": 0.021, "birefringence_at_589_nm": 0.021, "abbe_number": 41, "onset_of_direct_absorption_at_1_per_μm_eV": 5.33, "onset_above_band_gap_eV": 0.17, "onset_of_direct_absorption_at_10_per_μm_eV": 5.39, "direct_absorption_at_589_nm_per_μm": 0, "efficiency_of_an_ideal_solar_cell_0.5_μm_thick_by_direct_absorption_percent": 0.0}, "ground_state": {"method": "r²SCAN", "program": "dft", "energy_above_hull_meV_per_atom": 8, "magnetic_order": "none"}, "notes_on_the_results": {"notes": ["Every transition is moved up by 0.89 eV, which without the coupling would make the least direct gap 5.88 eV, as in HSE06. The coupling narrows r²SCAN's least direct gap by 0.55 eV, to 4.44 eV, which the shift makes 5.33 eV. It narrows r²SCAN's band gap by 0.61 eV, and the same change turns the 5.77 eV in HSE06 into 5.16 eV.", "All polarisations reach 1 per μm together, at 5.33 eV.", "Up to 12 eV, the mean ε₂, smoothed by 0.1 eV, has peaks of 1.6 at 5.6 eV and 2.9 at 7.6 eV.", "Without the coupling, by the same functional and shift, absorption would reach 1 per μm at 5.89 eV, which is 0.12 eV above its band gap of 5.77 eV; the spread between polarisations would be 0.16 eV; the index at 589 nm would be 1.71; the Abbe number would be 47.4; a film's efficiency would be 0.0%.", "The remaining notes are on the crystal's structure and ground state.", "The crystal lies 8 meV per atom above another structure of this formula, one built by analogy with a form of Na₂PbP₂O₇, in space group P-1."]}, "run_times": {"this_property": ["r²SCAN single point (24 atoms, 30 k-points): 20 s on 4 vCPUs (Intel Xeon).", "HSE06 single point with band energies (24 atoms, 15 k-points, bands at 6 k-points): 44 s on 16 vCPUs (Intel Xeon).", "r²SCAN+SOC single point with band energies (24 atoms, 30 k-points, with a search for the band edges over many further k-points): 23 s on 16 vCPUs (AMD EPYC).", "r²SCAN+SOC single point with independent-particle optics (24 atoms, 100 k-points, 800-point k-mesh for the optics, 330 bands): 20 min on 16 vCPUs (Intel Xeon).", "r²SCAN single point with independent-particle optics (24 atoms, 100 k-points, 800-point k-mesh for the optics, 165 bands): 5.0 min on 16 vCPUs (Intel Xeon).", "r²SCAN single point with independent-particle optics (24 atoms, 50 k-points, 165 bands, k·p interpolation between the k-points): 2.1 min on 4 vCPUs (Intel Xeon).", "Together these used 7.1 vCPU-hours."]}}